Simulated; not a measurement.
{"formula": "SrRh4B", "space_group": "P6/mmm", "property": "relaxed structure and formation energy", "method": {"name": "r²SCAN", "program": "dft", "known_error": "On alloys and other crystals with few anions or none in our tests, it missed measured formation enthalpies by 0.05 eV per atom and volumes by 1.5% on average. Its competing phases and elements may have used any of our builds. Put on one zero, their energies agreed within 0.13 meV per atom in nine of ten, but about one magnetic run in fifty ended in another state."}, "notes": ["A learned potential took the relaxation's first steps, and DFT finished it. No distortion of lower symmetry was looked for, except any that an order of spins or orbitals brings, so the crystal may be unstable against one.", "The hull is built from a list of measured and predicted phases of these elements, in the same method. Most of those were relaxed by a learned potential and then loosely by DFT, which in a few left the potential's cell as it was.", "In our tests the cohesive energies of 22 transition metals missed by 0.4 eV per atom on average, and a compound carries its elements' errors in proportion.", "The states at the Fermi level are averaged over about 0.1 eV.", "A label such as Sr1 counts that element's sites, in the structure's order.", "The formation energy is relative to fcc Sr (ferromagnetic in r²SCAN, unlike the real metal; the moments lower that metal by about 8 meV per Sr atom), fcc Rh and α-rhombohedral B.", "Our list of phases has no other structure of this formula, so none was compared."], "structure": {"cell": {"a": 5.497, "c": 7.186}, "sites": [["Sr", "1a", 0, 0, 0], ["Sr", "1b", 0, 0, 0.5], ["Rh", "2c", "1/3", "2/3", 0], ["Rh", "6i", 0.5, 0, 0.2995], ["B", "2d", "1/3", "2/3", 0.5]], "relaxed_in": "r²SCAN", "before_relaxation": {"source": "a calculated one from the Alexandria database", "space_group": "P6/mmm", "cell": {"a": 5.529, "c": 7.298}, "sites": [["Sr", "1a", 0, 0, 0], ["Sr", "1b", 0, 0, 0.5], ["Rh", "2c", "1/3", "2/3", 0], ["Rh", "6i", 0.5, 0, 0.2998], ["B", "2d", "1/3", "2/3", 0.5]]}}, "values": {"formation_energy_eV_per_atom": -0.329, "energy_above_hull_meV_per_atom": 47, "cohesive_energy_eV_per_atom": 5.29, "band_gap_eV": 0.0, "states_at_fermi_level_per_eV_per_atom": 1.01, "unenhanced_sommerfeld_coefficient_mJ_per_K2_per_mol_of_atoms": 2.39, "density_g_per_cm3": 9.01, "volume_Å3_per_atom": 15.67, "magnetic_order": "none", "dimensions_of_bonding": 3, "is_polar": false, "nearest_neighbours_Å": {"Rh–B": 2.14, "Rh–Rh": 2.67, "Sr–Rh": 3.1}, "neighbours": {"Sr1": "18 Rh (6 at 3.17 and 12 at 3.49 Å) and 2 Sr at 3.59 Å", "Sr2": "12 Rh at 3.10 Å, 6 B at 3.17 Å and 2 Sr at 3.59 Å", "Rh1": "9 Rh (6 at 2.67 and 3 at 3.17 Å) and 3 Sr at 3.17 Å", "Rh2": "2 B at 2.14 Å (96° apart), 7 Rh (2 at 2.67, 4 at 2.75 and 1 at 2.88 Å) and 4 Sr (2 at 3.10 and 2 at 3.49 Å)", "B": "6 Rh at 2.14 Å and 3 Sr at 3.17 Å"}, "lowest_mixture_of_other_formulas": [{"formula": "Sr2Rh5B2", "space_group": "R-3m", "share_of_atoms": 0.75, "formation_energy_eV_per_atom": -0.501, "structure_is_by_analogy": true}, {"formula": "Rh", "share_of_atoms": 0.25}], "energy_above_that_mixture_meV_per_atom": 47}, "notes_on_the_results": {"notes": ["Weak moments appear on a coarse mesh of k-points, but not on the finest."]}, "run_times": {"relaxation_and_ground_state": ["The learned potential PET-MAD, first guess at the structure, which DFT may not use (12 atoms): 14 s on 4 vCPUs (Intel Xeon).", "r²SCAN single point, 10 runs (12 atoms): from 8 s (245 k-points, light settings) to 50 s (288 k-points, spin-polarised, light settings) on 4 vCPUs (Intel Xeon), summing to 4.2 min.", "r²SCAN single point, 7 runs (spin-polarised): from 9 s (12 atoms, 567 k-points) to 45 s (24 atoms, 144 k-points, light settings) on 16 vCPUs, summing to 2.5 min.", "r²SCAN relaxation, 3 runs (12 atoms): from 15 s (294 k-points, spin-polarised, 4 steps) to 22 s (294 k-points, spin-polarised, 5 steps) on 16 vCPUs, summing to 56 s.", "r²SCAN single point (12 atoms, 245 k-points, spin-polarised, light settings): 2.3 min on 4 vCPUs (Intel Xeon).", "r²SCAN single point, 2 runs (24 atoms, 147 k-points, spin-polarised, light settings): 19 to 28 s each on 16 vCPUs.", "r²SCAN single point with band energies (12 atoms, 294 k-points, bands at 109 k-points): 8 s on 16 vCPUs (AMD EPYC).", "Together these used 97 vCPU-minutes."]}}